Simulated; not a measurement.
{"formula": "SiC", "space_group": "R3m", "property": "infrared spectrum", "method": {"name": "r²SCAN, from the harmonic vibrations at Γ and the Born charges", "program": "dft", "known_error": "In our tests of r²SCAN on 200 measured infrared and Raman lines of 41 crystals, half of the frequencies were within 1.6% and nine in ten within 7%, soft ones worst, but no intensity was compared with a measurement."}, "notes": ["By symmetry, the optical modes are 33A1 + 33E, seen in both Raman and infrared spectra.", "Only a few kinds of bond are examined in naming a mode's motion, so it may also stretch others.", "The lines are at their harmonic, transverse frequencies. Stability away from Γ wasn't calculated. Intensities are areas, averaged over directions and for a mole of the formula as it's written. A relative one has the largest as 100. Brackets give the direction of the field that is absorbed. Only the main shares of the kinetic energy are given.", "The remaining notes are on the crystal's structure and ground state.", "The gap in r²SCAN is typically 20 to 30% too narrow, by our tests."], "structure": {"cell": {"a": 3.078, "c": 128.413}, "sites": [["Si", "3a", 0, 0, 0], ["Si", "3a", 0, 0, 0.0392], ["Si", "3a", 0, 0, 0.0785], ["Si", "3a", 0, 0, 0.1569], ["Si", "3a", 0, 0, 0.1961], ["Si", "3a", 0, 0, 0.2745], ["Si", "3a", 0, 0, 0.3137], ["Si", "3a", 0, 0, 0.3922], ["Si", "3a", 0, 0, 0.451], ["Si", "3a", 0, 0, 0.5098], ["Si", "3a", 0, 0, 0.5686], ["Si", "3a", 0, 0, 0.6275], ["Si", "3a", 0, 0, 0.6863], ["Si", "3a", 0, 0, 0.7647], ["Si", "3a", 0, 0, 0.804], ["Si", "3a", 0, 0, 0.8824], ["Si", "3a", 0, 0, 0.9216], ["C", "3a", 0, 0, 0.0147], ["C", "3a", 0, 0, 0.0539], ["C", "3a", 0, 0, 0.0932], ["C", "3a", 0, 0, 0.1716], ["C", "3a", 0, 0, 0.2108], ["C", "3a", 0, 0, 0.2892], ["C", "3a", 0, 0, 0.3285], ["C", "3a", 0, 0, 0.4069], ["C", "3a", 0, 0, 0.4658], ["C", "3a", 0, 0, 0.5246], ["C", "3a", 0, 0, 0.5834], ["C", "3a", 0, 0, 0.6422], ["C", "3a", 0, 0, 0.701], ["C", "3a", 0, 0, 0.7794], ["C", "3a", 0, 0, 0.8187], ["C", "3a", 0, 0, 0.8971], ["C", "3a", 0, 0, 0.9363]], "relaxed_in": "r²SCAN", "starting_structure": "a calculated one from the Materials Project"}, "values": {"infrared_active_lines": 66, "strongest_line_cm-1": 800, "its_intensity_km_per_mol": 1674, "total_intensity_km_per_mol": 2586, "highest_polar_longitudinal_frequency_cm-1": 978, "lines": [{"frequency_cm-1": 57, "symmetry": "E (⊥ c)", "relative_intensity": 0, "raman_active": true, "kinetic_energy": "Si 70%, C 30%"}, {"frequency_cm-1": 57, "symmetry": "E (⊥ c)", "relative_intensity": 0, "raman_active": true, "kinetic_energy": "Si 70%, C 30%"}, {"frequency_cm-1": 104, "symmetry": "A1 (∥ c)", "relative_intensity": 0, "raman_active": true, "kinetic_energy": "Si 70%, C 30%"}, {"frequency_cm-1": 104, "symmetry": "A1 (∥ c)", "relative_intensity": 0, "raman_active": true, "kinetic_energy": "Si 70%, C 30%"}, {"frequency_cm-1": 109, "symmetry": "E (⊥ c)", "relative_intensity": 0, "raman_active": true, "kinetic_energy": "Si 71%, C 29%"}, {"frequency_cm-1": 110, "symmetry": "E (⊥ c)", "relative_intensity": 0, "raman_active": true, "kinetic_energy": "Si 71%, C 29%"}, {"frequency_cm-1": 154, "symmetry": "E (⊥ c)", "relative_intensity": 0, "raman_active": true, "kinetic_energy": "Si 72%, C 28%"}, {"frequency_cm-1": 158, "symmetry": "E (⊥ c)", "relative_intensity": 0, "raman_active": true, "kinetic_energy": "Si 72%, C 28%"}, {"frequency_cm-1": 195, "symmetry": "E (⊥ c)", "relative_intensity": 0, "raman_active": true, "kinetic_energy": "Si 72%, C 28%"}, {"frequency_cm-1": 196, "symmetry": "E (⊥ c)", "relative_intensity": 0, "raman_active": true, "kinetic_energy": "Si 73%, C 27%"}, {"frequency_cm-1": 205, "symmetry": "A1 (∥ c)", "relative_intensity": 0, "raman_active": true, "kinetic_energy": "Si 71%, C 29%"}, {"frequency_cm-1": 205, "symmetry": "A1 (∥ c)", "relative_intensity": 0, "raman_active": true, "kinetic_energy": "Si 71%, C 29%"}, {"frequency_cm-1": 225, "symmetry": "E (⊥ c)", "relative_intensity": 0, "raman_active": true, "kinetic_energy": "Si 73%, C 27%"}, {"frequency_cm-1": 226, "symmetry": "E (⊥ c)", "relative_intensity": 0, "raman_active": true, "kinetic_energy": "Si 73%, C 27%"}, {"frequency_cm-1": 248, "symmetry": "E (⊥ c)", "relative_intensity": 0, "raman_active": true, "kinetic_energy": "Si 74%, C 26%"}, {"frequency_cm-1": 250, "symmetry": "E (⊥ c)", "relative_intensity": 0, "raman_active": true, "kinetic_energy": "Si 74%, C 26%"}, {"frequency_cm-1": 263, "symmetry": "E (⊥ c)", "relative_intensity": 0, "raman_active": true, "kinetic_energy": "Si 74%, C 26%"}, {"frequency_cm-1": 264, "symmetry": "E (⊥ c)", "relative_intensity": 0, "raman_active": true, "kinetic_energy": "Si 75%, C 25%"}, {"frequency_cm-1": 271, "symmetry": "E (⊥ c)", "relative_intensity": 0, "raman_active": true, "kinetic_energy": "Si 75%, C 25%"}, {"frequency_cm-1": 271, "symmetry": "E (⊥ c)", "relative_intensity": 0, "raman_active": true, "kinetic_energy": "Si 75%, C 25%"}, {"frequency_cm-1": 299, "symmetry": "A1 (∥ c)", "relative_intensity": 0, "raman_active": true, "kinetic_energy": "Si 73%, C 27%"}, {"frequency_cm-1": 302, "symmetry": "A1 (∥ c)", "relative_intensity": 0, "raman_active": true, "kinetic_energy": "Si 72%, C 28%"}, {"frequency_cm-1": 388, "symmetry": "A1 (∥ c)", "relative_intensity": 0, "raman_active": true, "kinetic_energy": "Si 75%, C 25%"}, {"frequency_cm-1": 389, "symmetry": "A1 (∥ c)", "relative_intensity": 0, "raman_active": true, "kinetic_energy": "Si 75%, C 25%"}, {"frequency_cm-1": 466, "symmetry": "A1 (∥ c)", "relative_intensity": 0, "raman_active": true, "kinetic_energy": "Si 79%, C 21%"}, {"frequency_cm-1": 467, "symmetry": "A1 (∥ c)", "relative_intensity": 0, "raman_active": true, "kinetic_energy": "Si 79%, C 21%"}, {"frequency_cm-1": 531, "symmetry": "A1 (∥ c)", "relative_intensity": 0, "raman_active": true, "kinetic_energy": "Si 84%, C 16%"}, {"frequency_cm-1": 535, "symmetry": "A1 (∥ c)", "relative_intensity": 0, "raman_active": true, "kinetic_energy": "Si 84%, C 16%"}, {"frequency_cm-1": 583, "symmetry": "A1 (∥ c)", "relative_intensity": 0, "raman_active": true, "kinetic_energy": "Si 92%"}, {"frequency_cm-1": 584, "symmetry": "A1 (∥ c)", "relative_intensity": 0, "raman_active": true, "kinetic_energy": "Si 92%"}, {"frequency_cm-1": 612, "symmetry": "A1 (∥ c)", "relative_intensity": 0, "raman_active": true, "kinetic_energy": "Si 99%"}, {"frequency_cm-1": 612, "symmetry": "A1 (∥ c)", "relative_intensity": 0, "raman_active": true, "kinetic_energy": "Si 99%"}, {"frequency_cm-1": 769, "symmetry": "E (⊥ c)", "relative_intensity": 0, "raman_active": true, "kinetic_energy": "C 74%, Si 26%", "motion": "stretches Si–C"}, {"frequency_cm-1": 769, "symmetry": "E (⊥ c)", "relative_intensity": 0, "raman_active": true, "kinetic_energy": "C 74%, Si 26%", "motion": "stretches Si–C"}, {"frequency_cm-1": 770, "symmetry": "E (⊥ c)", "relative_intensity": 0, "raman_active": true, "kinetic_energy": "C 74%, Si 26%", "motion": "stretches Si–C"}, {"frequency_cm-1": 771, "symmetry": "E (⊥ c)", "relative_intensity": 0, "raman_active": true, "kinetic_energy": "C 74%, Si 26%", "motion": "stretches Si–C"}, {"frequency_cm-1": 772, "symmetry": "E (⊥ c)", "relative_intensity": 0, "raman_active": true, "kinetic_energy": "C 74%, Si 26%", "motion": "stretches Si–C"}, {"frequency_cm-1": 774, "symmetry": "E (⊥ c)", "relative_intensity": 0, "raman_active": true, "kinetic_energy": "C 73%, Si 27%", "motion": "stretches Si–C"}, {"frequency_cm-1": 781, "symmetry": "E (⊥ c)", "relative_intensity": 0, "raman_active": true, "kinetic_energy": "C 74%, Si 26%", "motion": "stretches Si–C"}, {"frequency_cm-1": 782, "symmetry": "E (⊥ c)", "relative_intensity": 0, "raman_active": true, "kinetic_energy": "C 74%, Si 26%", "motion": "stretches Si–C"}, {"frequency_cm-1": 786, "symmetry": "E (⊥ c)", "relative_intensity": 0, "raman_active": true, "kinetic_energy": "C 73%, Si 27%", "motion": "stretches Si–C"}, {"frequency_cm-1": 786, "symmetry": "E (⊥ c)", "relative_intensity": 0, "raman_active": true, "kinetic_energy": "C 73%, Si 27%", "motion": "stretches Si–C"}, {"frequency_cm-1": 789, "symmetry": "A1 (∥ c)", "relative_intensity": 53, "raman_active": true, "kinetic_energy": "C 70%, Si 30%", "motion": "stretches Si–C"}, {"frequency_cm-1": 790, "symmetry": "E (⊥ c)", "relative_intensity": 0, "raman_active": true, "kinetic_energy": "C 72%, Si 28%", "motion": "stretches Si–C"}, {"frequency_cm-1": 792, "symmetry": "E (⊥ c)", "relative_intensity": 0, "raman_active": true, "kinetic_energy": "C 72%, Si 28%", "motion": "stretches Si–C"}, {"frequency_cm-1": 796, "symmetry": "E (⊥ c)", "relative_intensity": 0, "raman_active": true, "kinetic_energy": "C 71%, Si 29%", "motion": "stretches Si–C"}, {"frequency_cm-1": 796, "symmetry": "E (⊥ c)", "relative_intensity": 0, "raman_active": true, "kinetic_energy": "C 71%, Si 29%", "motion": "stretches Si–C"}, {"frequency_cm-1": 799, "symmetry": "E (⊥ c)", "relative_intensity": 1, "raman_active": true, "kinetic_energy": "C 70%, Si 30%", "motion": "stretches Si–C"}, {"frequency_cm-1": 799, "symmetry": "E (⊥ c)", "relative_intensity": 0, "raman_active": true, "kinetic_energy": "C 70%, Si 30%", "motion": "stretches Si–C"}, {"frequency_cm-1": 800, "symmetry": "E (⊥ c)", "relative_intensity": 100, "raman_active": true, "kinetic_energy": "C 70%, Si 30%", "motion": "stretches Si–C"}, {"frequency_cm-1": 847, "symmetry": "A1 (∥ c)", "relative_intensity": 0, "raman_active": true, "kinetic_energy": "C 99%", "motion": "stretches Si–C"}, {"frequency_cm-1": 847, "symmetry": "A1 (∥ c)", "relative_intensity": 0, "raman_active": true, "kinetic_energy": "C 99%", "motion": "stretches Si–C"}, {"frequency_cm-1": 862, "symmetry": "A1 (∥ c)", "relative_intensity": 0, "raman_active": true, "kinetic_energy": "C 92%", "motion": "stretches Si–C"}, {"frequency_cm-1": 862, "symmetry": "A1 (∥ c)", "relative_intensity": 0, "raman_active": true, "kinetic_energy": "C 92%", "motion": "stretches Si–C"}, {"frequency_cm-1": 884, "symmetry": "A1 (∥ c)", "relative_intensity": 0, "raman_active": true, "kinetic_energy": "C 84%, Si 16%", "motion": "stretches Si–C"}, {"frequency_cm-1": 886, "symmetry": "A1 (∥ c)", "relative_intensity": 0, "raman_active": true, "kinetic_energy": "C 84%, Si 16%", "motion": "stretches Si–C"}, {"frequency_cm-1": 909, "symmetry": "A1 (∥ c)", "relative_intensity": 0, "raman_active": true, "kinetic_energy": "C 79%, Si 21%", "motion": "stretches Si–C"}, {"frequency_cm-1": 910, "symmetry": "A1 (∥ c)", "relative_intensity": 0, "raman_active": true, "kinetic_energy": "C 79%, Si 21%", "motion": "stretches Si–C"}, {"frequency_cm-1": 930, "symmetry": "A1 (∥ c)", "relative_intensity": 0, "raman_active": true, "kinetic_energy": "C 75%, Si 25%", "motion": "stretches Si–C"}, {"frequency_cm-1": 932, "symmetry": "A1 (∥ c)", "relative_intensity": 0, "raman_active": true, "kinetic_energy": "C 75%, Si 25%", "motion": "stretches Si–C"}, {"frequency_cm-1": 946, "symmetry": "A1 (∥ c)", "relative_intensity": 0, "raman_active": true, "kinetic_energy": "C 72%, Si 28%", "motion": "stretches Si–C"}, {"frequency_cm-1": 952, "symmetry": "A1 (∥ c)", "relative_intensity": 0, "raman_active": true, "kinetic_energy": "C 73%, Si 27%", "motion": "stretches Si–C"}, {"frequency_cm-1": 962, "symmetry": "A1 (∥ c)", "relative_intensity": 0, "raman_active": true, "kinetic_energy": "C 71%, Si 29%", "motion": "stretches Si–C"}, {"frequency_cm-1": 963, "symmetry": "A1 (∥ c)", "relative_intensity": 0, "raman_active": true, "kinetic_energy": "C 71%, Si 29%", "motion": "stretches Si–C"}, {"frequency_cm-1": 970, "symmetry": "A1 (∥ c)", "relative_intensity": 0, "raman_active": true, "kinetic_energy": "C 70%, Si 30%", "motion": "stretches Si–C"}, {"frequency_cm-1": 970, "symmetry": "A1 (∥ c)", "relative_intensity": 0, "raman_active": true, "kinetic_energy": "C 70%, Si 30%", "motion": "stretches Si–C"}]}, "measured": ["Measured on SiC (3C, F-43m): zone-centre LO phonon 972 cm⁻¹ (bulk value).", "Measured on SiC (phase not stated): zone-centre LO phonon 29.15 THz.", "Measured on SiC (3C, F-43m): zone-centre LO phonon 972.7 cm⁻¹ (Raman scattering)."], "ground_state": {"method": "r²SCAN", "program": "dft", "energy_above_hull_meV_per_atom": 0, "magnetic_order": "none"}, "notes_on_the_results": {"notes": ["The Born charges, as means over directions and each element's atoms, are 2.73 for Si and −2.73 for C."]}, "run_times": {"this_property": ["r²SCAN DFPT Γ-point phonons, permittivity and Born charges with their ground state (34 atoms, 64 k-points, further k-points of its own for the field's response): 2.7 min on 16 vCPUs (AMD EPYC)."]}}